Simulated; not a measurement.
{"material": "Ag(001) on WSi₂(110) (molybdenum disilicide structure)", "family": "metal films on silicides and a germanide", "design": {"metal": "Ag(001)", "substrate": "WSi2(110)"}, "interface": "Ag(001) on WSi₂(110) (molybdenum disilicide structure)", "metal_structure": "fcc", "model": "A clean film on a clean face, at 0 K. It is strained to a common cell with at least six of its atoms to a layer, and never to a smaller one or a multiple of that, even where the two lattices match, so it usually meets the face at many different sites. The work of adhesion is the work to part them, or twice the metal's surface energy if that is less. The contact angle follows from it by the Young–Dupré equation.", "method": "r²SCAN+rVV10 with PAW at 450 eV, in the DFT code. The learned potential PET-MAD searched for the face's reconstruction and the film's placing, and DFT relaxed the lowest that it found, with the ceramic's lower half held and the film's outer layers rigid. There is no dipole correction. Each material's crystal and surface energy, and an insulator's band edges, were calculated once beforehand, and aren't among this design's timed runs.", "check_against_measurements": {"summary": "No measurement of wetting was found for these crystals, so the values are unchecked. On insulating oxides and halides, the same method's changes were 0.73 J/m² off, against 0.84 for predicting none.", "properties": {}}, "known_limit": "The work to part is the strained film's, while the metal's surface energy is the unstrained one. The contact angle, the cap on the work of adhesion and any interface energy therefore mix the two, and may be biased where the strain changes the film's area by over 5%, as it does in this cell. The size of that bias wasn't calculated.", "work_of_adhesion_J_per_m2": 2.09, "work_to_part_J_per_m2": 2.09, "work_to_part_before_sides_relax_J_per_m2": 2.18, "work_to_part_by_PET_MAD_J_per_m2": 1.92, "given_back_as_sides_relax_J_per_m2": {"film": 0.03, "ceramic": 0.05}, "contact_angle_degrees": 52, "metal_surface_energy_J_per_m2": 1.29, "ceramic_surface_energy_mean_of_both_faces_J_per_m2": 2.69, "first_layer_above_highest_ceramic_atom_angstrom": 2.31, "first_layer_to_nearest_ceramic_atom": {"Ag–W": {"least_angstrom": 2.74, "mean_angstrom": 3.0, "film_atoms": 12, "film_atoms_near_the_least": 9, "near_means_within_angstrom": 0.35}, "Ag–Si": {"least_angstrom": 2.5, "mean_angstrom": 2.74, "film_atoms": 12, "film_atoms_near_the_least": 9, "near_means_within_angstrom": 0.35}}, "in_the_top_angstrom_of_a_cell_of_the_bare_face": "2 Si and 1 W", "area_angstrom2": 106.0, "film_principal_strains": [0.0635, 0.0003], "angle_as_laid_between_film_shortest_in_plane_bond_and_face_shortest_repeat_degrees": 0.0, "k_mesh": [3, 2, 1], "crystals": ["WSi₂ is indexed in I4/mmm, with a = 3.205 Å, c = 7.796 Å, as DFT relaxed it. It started from the Crystallography Open Database's entry 1532195, which PET-MAD relaxed first."], "structure_relaxed_by_PET_MAD": {"cell_angstrom": [[9.018, 0.0, 0.0], [-2.327, 11.756, 0.0], [0.0, 0.0, 26.338]], "elements": ["W", "W", "W", "W", "W", "W", "Si", "Si", "Si", "Si", "Si", "Si", "Si", "Si", "Si", "Si", "Si", "Si", "W", "W", "W", "W", "W", "W", "Si", "Si", "Si", "Si", "Si", "Si", "Si", "Si", "Si", "Si", "Si", "Si", "W", "W", "W", "W", "W", "W", "Si", "Si", "Si", "Si", "Si", "Si", "Si", "Si", "Si", "Si", "Si", "Si", "W", "W", "W", "W", "W", "W", "Si", "Si", "Si", "Si", "Si", "Si", "Si", "Si", "Si", "Si", "Si", "Si", "Ag", "Ag", "Ag", "Ag", "Ag", "Ag", "Ag", "Ag", "Ag", "Ag", "Ag", "Ag", "Ag", "Ag", "Ag", "Ag", "Ag", "Ag", "Ag", "Ag", "Ag", "Ag", "Ag", "Ag", "Ag", "Ag", "Ag", "Ag", "Ag", "Ag", "Ag", "Ag", "Ag", "Ag", "Ag", "Ag", "Ag", "Ag", "Ag", "Ag", "Ag", "Ag", "Ag", "Ag", "Ag", "Ag", "Ag", "Ag"], "positions_angstrom": [[3.321, 9.796, 5.678], [3.37, 1.958, 5.678], [5.6, 5.877, 5.678], [-1.188, 9.796, 5.678], [7.879, 1.958, 5.678], [1.091, 5.877, 5.678], [5.602, 11.122, 5.501], [5.651, 3.285, 5.501], [-1.136, 7.204, 5.501], [1.094, 11.122, 5.501], [1.142, 3.285, 5.501], [3.372, 7.204, 5.501], [1.039, 8.469, 5.5], [1.088, 0.632, 5.5], [3.318, 4.55, 5.5], [5.548, 8.469, 5.5], [5.596, 0.632, 5.5], [7.826, 4.55, 5.5], [-0.049, 7.838, 7.82], [0.0, 0.0, 7.82], [2.23, 3.919, 7.82], [4.46, 7.838, 7.82], [4.509, 0.0, 7.82], [6.739, 3.919, 7.82], [2.208, 9.15, 7.82], [2.256, 1.312, 7.82], [4.486, 5.231, 7.82], [6.716, 9.15, 7.82], [6.765, 1.312, 7.82], [-0.023, 5.231, 7.82], [4.434, 10.444, 7.82], [4.483, 2.607, 7.82], [6.713, 6.526, 7.82], [-0.075, 10.444, 7.82], [-0.026, 2.607, 7.82], [2.204, 6.526, 7.82], [3.32, 9.797, 10.042], [3.372, 1.959, 10.042], [5.6, 5.877, 10.042], [-1.188, 9.792, 10.061], [7.879, 1.964, 10.061], [1.091, 5.878, 10.048], [5.578, 11.107, 10.095], [5.633, 3.272, 10.072], [-1.162, 7.188, 10.09], [1.061, 11.105, 10.084], [1.115, 3.264, 10.094], [3.344, 7.189, 10.059], [1.058, 8.48, 10.084], [1.115, 0.647, 10.098], [3.344, 4.56, 10.065], [5.578, 8.488, 10.085], [5.631, 0.645, 10.084], [7.855, 4.567, 10.09], [-0.04, 7.82, 12.297], [-2.327, 11.753, 12.286], [2.242, 3.926, 12.264], [4.45, 7.82, 12.245], [2.184, 11.754, 12.262], [6.728, 3.938, 12.282], [2.198, 9.158, 12.287], [2.262, 1.317, 12.397], [4.462, 5.212, 12.291], [6.709, 9.135, 12.384], [6.762, 1.324, 12.386], [0.002, 5.206, 12.352], [4.438, 10.423, 12.385], [4.506, 2.592, 12.27], [6.687, 6.553, 12.34], [-0.073, 10.436, 12.395], [-0.029, 2.62, 12.4], [2.233, 6.54, 12.302], [4.875, 8.85, 14.84], [4.799, 5.98, 14.706], [4.546, 2.995, 14.759], [2.047, 11.75, 14.969], [1.89, 8.765, 14.778], [1.664, 5.773, 14.685], [1.585, 2.877, 14.832], [-0.947, 11.741, 14.822], [-1.101, 8.86, 14.775], [7.747, 5.854, 14.666], [7.575, 2.877, 14.784], [5.038, 11.748, 14.774], [6.479, 10.276, 16.799], [6.347, 7.34, 16.78], [6.152, 4.425, 16.737], [5.989, 1.494, 16.811], [3.49, 10.265, 16.842], [3.305, 7.31, 16.774], [3.145, 4.431, 16.763], [2.958, 1.478, 16.85], [0.46, 10.245, 16.827], [0.302, 7.305, 16.734], [0.118, 4.396, 16.78], [-0.04, 1.46, 16.804], [4.898, 8.807, 18.8], [4.728, 5.868, 18.8], [4.558, 2.929, 18.8], [2.061, 11.746, 18.8], [1.892, 8.807, 18.8], [1.722, 5.868, 18.8], [1.552, 2.929, 18.8], [-0.945, 11.746, 18.8], [-1.114, 8.807, 18.8], [7.734, 5.868, 18.8], [7.564, 2.929, 18.8], [5.067, 11.746, 18.8], [6.485, 10.277, 20.838], [6.316, 7.338, 20.838], [6.146, 4.398, 20.838], [5.976, 1.46, 20.838], [3.479, 10.277, 20.838], [3.31, 7.338, 20.838], [3.14, 4.398, 20.838], [2.971, 1.46, 20.838], [0.474, 10.277, 20.838], [0.304, 7.338, 20.838], [0.134, 4.398, 20.838], [-0.035, 1.46, 20.838]]}, "structure_relaxed_by_DFT": {"cell_angstrom": [[9.018, 0.0, 0.0], [-2.327, 11.756, 0.0], [0.0, 0.0, 26.338]], "elements": ["W", "W", "W", "W", "W", "W", "Si", "Si", "Si", "Si", "Si", "Si", "Si", "Si", "Si", "Si", "Si", "Si", "W", "W", "W", "W", "W", "W", "Si", "Si", "Si", "Si", "Si", "Si", "Si", "Si", "Si", "Si", "Si", "Si", "W", "W", "W", "W", "W", "W", "Si", "Si", "Si", "Si", "Si", "Si", "Si", "Si", "Si", "Si", "Si", "Si", "W", "W", "W", "W", "W", "W", "Si", "Si", "Si", "Si", "Si", "Si", "Si", "Si", "Si", "Si", "Si", "Si", "Ag", "Ag", "Ag", "Ag", "Ag", "Ag", "Ag", "Ag", "Ag", "Ag", "Ag", "Ag", "Ag", "Ag", "Ag", "Ag", "Ag", "Ag", "Ag", "Ag", "Ag", "Ag", "Ag", "Ag", "Ag", "Ag", "Ag", "Ag", "Ag", "Ag", "Ag", "Ag", "Ag", "Ag", "Ag", "Ag", "Ag", "Ag", "Ag", "Ag", "Ag", "Ag", "Ag", "Ag", "Ag", "Ag", "Ag", "Ag"], "positions_angstrom": [[3.321, 9.796, 5.678], [3.37, 1.958, 5.678], [5.6, 5.877, 5.678], [-1.188, 9.796, 5.678], [7.879, 1.958, 5.678], [1.091, 5.877, 5.678], [5.602, 11.122, 5.501], [5.651, 3.285, 5.501], [-1.136, 7.204, 5.501], [1.094, 11.122, 5.501], [1.142, 3.285, 5.501], [3.372, 7.204, 5.501], [1.039, 8.469, 5.5], [1.088, 0.632, 5.5], [3.318, 4.55, 5.5], [5.548, 8.469, 5.5], [5.596, 0.632, 5.5], [7.826, 4.55, 5.5], [-0.049, 7.838, 7.82], [0.0, 0.0, 7.82], [2.23, 3.919, 7.82], [4.46, 7.838, 7.82], [4.509, 0.0, 7.82], [6.739, 3.919, 7.82], [2.208, 9.15, 7.82], [2.256, 1.312, 7.82], [4.486, 5.231, 7.82], [6.716, 9.15, 7.82], [6.765, 1.312, 7.82], [-0.023, 5.231, 7.82], [4.434, 10.444, 7.82], [4.483, 2.607, 7.82], [6.713, 6.526, 7.82], [-0.075, 10.444, 7.82], [-0.026, 2.607, 7.82], [2.204, 6.526, 7.82], [3.319, 9.795, 10.06], [3.371, 1.96, 10.059], [5.6, 5.882, 10.054], [-1.189, 9.79, 10.087], [7.879, 1.968, 10.088], [1.089, 5.874, 10.062], [5.573, 11.107, 10.12], [5.625, 3.272, 10.099], [-1.16, 7.182, 10.108], [1.052, 11.106, 10.088], [1.114, 3.258, 10.111], [3.339, 7.19, 10.064], [1.062, 8.484, 10.112], [1.116, 0.652, 10.122], [3.346, 4.564, 10.07], [5.578, 8.498, 10.096], [5.639, 0.647, 10.087], [7.852, 4.575, 10.104], [-0.033, 7.802, 12.315], [-2.33, 11.757, 12.301], [2.248, 3.926, 12.262], [4.447, 7.825, 12.236], [2.183, 11.753, 12.23], [6.718, 3.957, 12.294], [2.209, 9.176, 12.344], [2.277, 1.312, 12.452], [4.464, 5.221, 12.292], [6.707, 9.136, 12.416], [6.762, 1.336, 12.416], [0.019, 5.192, 12.367], [4.422, 10.423, 12.444], [4.495, 2.567, 12.322], [6.662, 6.567, 12.355], [-0.078, 10.431, 12.421], [-0.032, 2.625, 12.444], [2.229, 6.538, 12.304], [4.852, 8.873, 14.818], [4.817, 5.988, 14.681], [4.551, 3.011, 14.78], [2.062, 11.757, 14.966], [1.871, 8.746, 14.796], [1.653, 5.77, 14.659], [1.591, 2.86, 14.803], [-0.896, 11.733, 14.802], [-1.087, 8.867, 14.751], [7.748, 5.854, 14.635], [7.563, 2.863, 14.755], [5.021, 11.756, 14.752], [6.478, 10.288, 16.736], [6.346, 7.353, 16.722], [6.165, 4.437, 16.685], [5.989, 1.502, 16.767], [3.486, 10.265, 16.804], [3.314, 7.302, 16.714], [3.132, 4.444, 16.707], [2.962, 1.485, 16.81], [0.465, 10.24, 16.787], [0.288, 7.291, 16.685], [0.116, 4.388, 16.722], [-0.033, 1.448, 16.742], [4.897, 8.808, 18.707], [4.727, 5.869, 18.707], [4.558, 2.93, 18.707], [2.061, 11.747, 18.707], [1.891, 8.808, 18.707], [1.721, 5.869, 18.707], [1.552, 2.93, 18.707], [-0.945, 11.747, 18.707], [-1.115, 8.808, 18.707], [7.733, 5.869, 18.707], [7.564, 2.93, 18.707], [5.067, 11.747, 18.707], [6.485, 10.278, 20.745], [6.315, 7.339, 20.745], [6.146, 4.4, 20.745], [5.976, 1.461, 20.745], [3.479, 10.278, 20.745], [3.309, 7.339, 20.745], [3.14, 4.4, 20.745], [2.97, 1.461, 20.745], [0.473, 10.278, 20.745], [0.303, 7.339, 20.745], [0.134, 4.4, 20.745], [-0.036, 1.461, 20.745]]}, "run_times": ["search of a film's placings with PET-MAD (120 atoms): 50 s on 16 vCPUs (AMD EPYC).", "r²SCAN+rVV10 relaxation of a slab, 5 runs (48 to 120 atoms): 29 to 238 s each on 16 vCPUs (AMD EPYC, Intel Xeon)."]}